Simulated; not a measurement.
{"formula": "Nd2GeCl2", "space_group": "P-3m1", "property": "electric field gradients and quadrupole couplings", "method": {"name": "r²SCAN+rVV10", "program": "our DFT code", "known_error": "In our tests on 74 crystals, 83 quadrupole couplings of various elements lay typically 10% from the measured ones, and within 25% four times in five, though small ones can be far off."}, "notes": ["The gradients are for atoms at rest. Vzz is the tensor's principal value of largest size. A coupling is the size of eQVzz/h, for the isotope's tabulated quadrupole moment Q (Stone, IAEA, INDC(NDS)-0833, 2021).", "Any hyperfine field from the 4f moments of Nd is left out.", "The remaining notes are on the crystal's structure and ground state.", "Nd is calculated as trivalent, with its 4f electrons held in the core, so their moment and levels are left out. Its PAW file is pslibrary's, regenerated with an added f projector that was set by agreement with VASP.", "Nd is really divalent in salts such as its diiodide, but is held trivalent here. So this crystal may really lie above a mixture that holds Nd²⁺."], "caution": "The crystal's structure or ground state is in some doubt; see the notes after the results.", "values": {"sites": {"Nd": {"Vzz_1e21_V_per_m2": null}, "Ge": {"Vzz_1e21_V_per_m2": -1.53, "asymmetry": 0.0, "isotope": "73Ge", "quadrupole_coupling_size_MHz": 7.27, "highest_NQR_line_MHz": 1.21}, "Cl": {"Vzz_1e21_V_per_m2": -1.58, "asymmetry": 0.0, "Vzz_axis": "along c", "isotope": "35Cl", "quadrupole_coupling_size_MHz": 3.12, "highest_NQR_line_MHz": 1.56}}}, "structure": {"cell": {"a": 4.248, "c": 9.055}, "sites": [["Nd", "2d", "1/3", "2/3", 0.1855], ["Ge", "1a", 0, 0, 0], ["Cl", "2d", "1/3", "2/3", 0.6438]], "relaxed_in": "r²SCAN+rVV10", "starting_structure": "a calculated one from the Alexandria database"}, "ground_state": {"method": "r²SCAN+rVV10", "program": "our DFT code", "energy_above_hull_meV_per_atom": 0, "magnetic_order_without_4f_moments": "none"}, "notes_on_the_results": {"notes": ["In 10²¹ V/m², Vzz comes out as +4.08 (asymmetry 0.00) at Nd. That isn't given as a value, since the 4f electrons are frozen as a round shell, which leaves out their own gradient.", "By Löwdin's projections, Cl's p orbital along the axis of Vzz holds 1.83 electrons, and the two across it 1.81 each on average. These counts move charge from anions to cations, so they compare only between sites with like neighbours, and to about 0.03 electron. In our tests an imbalance of under 0.2 electron followed the gradient poorly.", "The remaining notes are on the crystal's structure and ground state.", "In r²SCAN+rVV10, a gap as narrow as this crystal's is often half the real one, or less."]}, "run_times": {"this_property": ["Our DFT code, r²SCAN+rVV10 single point with electric field gradients (5 atoms, 300 k-points): 12 s on 4 vCPUs (Intel Xeon).", "Our DFT code, r²SCAN+rVV10 single point (5 atoms, 300 k-points): 13 s on 4 vCPUs (Intel Xeon).", "Together these used 1.7 vCPU-minutes."]}}